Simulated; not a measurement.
{"material": "amorphous Hf₀.₆La₀.₄O₁.₃₁N₀.₃₃ on GaN", "family": "amorphous insulators on GaN and silicon carbide", "design": {"channel": "GaN", "host": "Hf", "guest": "La", "share": 0.4, "nitrogen": 0.2}, "what": "one cell of amorphous Hf₀.₆La₀.₄O₁.₃₁N₀.₃₃", "formula": "Hf23La15N13O49", "method": "Quenched from the melt with the learned potential PET-MAD, which also gave the vibrations, and relaxed with its cell in r²SCAN (our DFT code). The gap with vibrations is from one snapshot, so its difference from the gap at rest is noisy. A gap is at Γ. It passes over one filled level for every 20 anions, and up to as many empty ones that are spread over fewer than ten atoms. The optical permittivity is from r²SCAN in VASP.", "check_against_measurements": {"summary": "Barriers for holes were compared with 18 photoemission values from three groups, mostly of simple oxides on GaN. A change of insulator within one group's values was 0.63 eV off, against 1.03 eV for predicting no change, but among the metal oxides alone it was hardly better than predicting no change. Barriers for electrons failed the same check (1.6 eV off, no better than no change), and oxynitrides, the interface's own dipole and the other properties are unchecked.", "properties": {"barrier for holes": {"bar": "missed, with an error in a change of 0.63 eV, where 0.5 was allowed and predicting no change gives 1.03", "least_change_taken_as_resolved": "0.65 eV"}}, "failed": {"barrier for electrons": "an error in a change of 1.63 eV, against a bar of 0.50 and 1.60 for predicting no change"}}, "known_limit": "Against 12 measured cases on GaN and SiC, ten of this method's conduction edges were within about 0.8 eV, as often high as low. MgO's was about 3 eV too low, and that of an oxide of Al and Ti 1.5 eV too high. So a change in the barrier for electrons between insulators was no better than predicting none.", "caveats": ["By our own rule, a cell is partly crystallised if its cations' strongest Bragg peak is over half a perfect crystal's. Glassy ones have 0.15 to 0.4 of it, and some lie between.", "The hybrid's gaps of these glasses can miss those of real films by about 2 eV either way. Silica's is 9.9 eV against a measured 8.9 (Afanas'ev and Stesmans, 2000), and MgO's barriers on GaN are 2.3 eV for holes and 0.1 for electrons, against a measured 1.2 and 2.8 (Supardan and colleagues, 2019)."], "quench_ps": 13.8, "partly_crystallised": false, "density_g_cm3": 7.728, "optical_permittivity_zz": 4.556, "gap_ev": {"r2scan": 3.28, "hse06": 4.089, "dielectric_dependent_pbe0": 4.592, "dielectric_dependent_pbe0_with_vibrations": 4.388}, "cations": {"Hf": {"anions_around": 5.609, "median_bond_angstrom": 2.115}, "La": {"anions_around": 6.467, "median_bond_angstrom": 2.497}}, "largest_force_left_ev_angstrom": 0.039, "structure_from_learned_potential": {"lattice_angstrom": [[11.521, 0.0, 0.0], [0.0, 11.521, 0.0], [0.0, 0.0, 11.521]], "sites_fractional": [["O", 0.1854, 0.6583, 0.2699], ["Hf", 0.0825, 0.9759, 0.0208], ["Hf", 0.535, 0.8057, 0.1104], ["Hf", 0.7184, 0.4967, 0.3795], ["O", 0.6853, 0.3033, 0.6313], ["O", 0.5921, 0.7802, 0.4266], ["O", 0.4996, 0.9232, 0.2486], ["Hf", 0.9218, 0.9926, 0.5021], ["Hf", 0.545, 0.5905, 0.8379], ["La", 0.1045, 0.8024, 0.665], ["O", 0.1204, 0.0751, 0.8832], ["N", 0.1217, 0.4542, 0.3793], ["Hf", 0.1754, 0.0579, 0.4605], ["La", 0.2863, 0.0888, 0.7403], ["O", 0.3245, 0.0469, 0.5549], ["O", 0.8391, 0.2455, 0.9796], ["O", 0.8496, 0.1104, 0.3794], ["O", 0.6049, 0.5604, 0.2564], ["Hf", 0.2693, 0.3541, 0.3319], ["N", 0.1867, 0.8696, 0.1262], ["La", 0.6454, 0.1027, 0.731], ["Hf", 0.7193, 0.6054, 0.1179], ["O", 0.4579, 0.2284, 0.6956], ["O", 0.6417, 0.9647, 0.0309], ["N", 0.5779, 0.6522, 0.0138], ["La", 0.4311, 0.913, 0.4558], ["O", 0.814, 0.0978, 0.6056], ["La", 0.2198, 0.2581, 0.0297], ["O", 0.8295, 0.5531, 0.2603], ["Hf", 0.9526, 0.3848, 0.9804], ["N", 0.9152, 0.0056, 0.0963], ["O", 0.9775, 0.7564, 0.2226], ["La", 0.7174, 0.7229, 0.5931], ["O", 0.5515, 0.7476, 0.7515], ["O", 0.7869, 0.4562, 0.0436], ["N", 0.6049, 0.1964, 0.9139], ["N", 0.4102, 0.8963, 0.0135], ["Hf", 0.8926, 0.8206, 0.0941], ["O", 0.0852, 0.3181, 0.8924], ["O", 0.8111, 0.0566, 0.8403], ["N", 0.6701, 0.3304, 0.3736], ["La", 0.9827, 0.1588, 0.7552], ["La", 0.9961, 0.1552, 0.2471], ["O", 0.7045, 0.5604, 0.746], ["O", 0.376, 0.6597, 0.8865], ["O", 0.6931, 0.1721, 0.1492], ["Hf", 0.5563, 0.2166, 0.2717], ["O", 0.5481, 0.3477, 0.1515], ["O", 0.3671, 0.173, 0.9121], ["Hf", 0.4194, 0.8301, 0.8407], ["O", 0.4568, 0.4647, 0.7364], ["N", 0.0366, 0.9792, 0.3661], ["La", 0.7009, 0.9317, 0.3188], ["N", 0.0171, 0.8199, 0.9633], ["O", 0.8138, 0.5406, 0.5274], ["O", 0.7135, 0.7853, 0.1764], ["O", 0.3353, 0.4018, 0.9326], ["N", 0.3659, 0.4945, 0.3968], ["O", 0.8065, 0.8689, 0.4766], ["Hf", 0.6748, 0.3168, 0.0318], ["N", 0.149, 0.2251, 0.408], ["O", 0.9099, 0.4309, 0.7932], ["O", 0.4342, 0.1236, 0.1433], ["O", 0.1647, 0.5089, 0.5915], ["O", 0.039, 0.5407, 0.0082], ["Hf", 0.7771, 0.0772, 0.0067], ["Hf", 0.2166, 0.5988, 0.4414], ["Hf", 0.125, 0.8294, 0.3032], ["La", 0.0272, 0.5351, 0.2218], ["N", 0.269, 0.9459, 0.3441], ["Hf", 0.4946, 0.0637, 0.9858], ["La", 0.4864, 0.3739, 0.5425], ["O", 0.1493, 0.2781, 0.668], ["Hf", 0.7972, 0.4346, 0.6634], ["O", 0.5738, 0.4303, 0.9322], ["Hf", 0.4798, 0.6394, 0.3743], ["O", 0.8224, 0.6895, 0.0078], ["O", 0.9073, 0.3197, 0.5472], ["Hf", 0.7541, 0.2141, 0.4784], ["O", 0.1759, 0.0944, 0.1404], ["O", 0.0203, 0.3282, 0.1308], ["Hf", 0.4654, 0.3153, 0.8477], ["N", 0.066, 0.0208, 0.6097], ["O", 0.6167, 0.1053, 0.4153], ["O", 0.5885, 0.5514, 0.491], ["O", 0.4173, 0.257, 0.3681], ["O", 0.9034, 0.7592, 0.684], ["O", 0.1196, 0.7498, 0.4708], ["La", 0.4342, 0.5093, 0.1043], ["O", 0.2713, 0.3949, 0.1688], ["O", 0.4902, 0.9941, 0.8091], ["O", 0.3581, 0.7214, 0.4693], ["Hf", 0.3196, 0.9779, 0.1797], ["La", 0.2003, 0.4664, 0.7825], ["Hf", 0.0815, 0.3509, 0.5226], ["O", 0.1228, 0.65, 0.8061], ["La", 0.9201, 0.6488, 0.8447], ["O", 0.4335, 0.6976, 0.2075], ["O", 0.2776, 0.8761, 0.7616], ["La", 0.1858, 0.7059, 0.0054]]}, "structure_after_r2scan": {"lattice_angstrom": [[11.538, -0.236, -0.109], [-0.236, 11.544, -0.047], [-0.109, -0.047, 11.548]], "sites_fractional": [["O", 0.1789, 0.6607, 0.2676], ["Hf", 0.0829, 0.9776, 0.0236], ["Hf", 0.5307, 0.8013, 0.1096], ["Hf", 0.7165, 0.5007, 0.38], ["O", 0.6866, 0.3009, 0.6311], ["O", 0.5898, 0.783, 0.43], ["O", 0.4953, 0.9178, 0.249], ["Hf", 0.9239, 0.9981, 0.5031], ["Hf", 0.5449, 0.5859, 0.8351], ["La", 0.0982, 0.7956, 0.661], ["O", 0.1213, 0.0773, 0.8872], ["N", 0.1209, 0.4502, 0.373], ["Hf", 0.1793, 0.0601, 0.4635], ["La", 0.2874, 0.0757, 0.7427], ["O", 0.329, 0.0469, 0.5572], ["O", 0.837, 0.2486, 0.9784], ["O", 0.8535, 0.1138, 0.3816], ["O", 0.6017, 0.5616, 0.2573], ["Hf", 0.2694, 0.3528, 0.3309], ["N", 0.1871, 0.8726, 0.1285], ["La", 0.6471, 0.105, 0.7315], ["Hf", 0.7164, 0.6053, 0.1185], ["O", 0.4605, 0.2237, 0.6963], ["O", 0.6409, 0.9652, 0.0349], ["N", 0.5727, 0.65, 0.0133], ["La", 0.431, 0.9133, 0.4576], ["O", 0.8191, 0.1025, 0.6078], ["La", 0.2155, 0.2555, 0.0205], ["O", 0.8256, 0.5563, 0.2601], ["Hf", 0.9534, 0.3868, 0.9778], ["N", 0.9178, 0.0086, 0.0958], ["O", 0.9736, 0.7599, 0.2221], ["La", 0.7162, 0.7213, 0.5963], ["O", 0.5545, 0.7436, 0.7514], ["O", 0.7905, 0.4615, 0.0429], ["N", 0.6038, 0.1944, 0.9145], ["N", 0.4085, 0.886, 0.0083], ["Hf", 0.8885, 0.8239, 0.0954], ["O", 0.0813, 0.3224, 0.8889], ["O", 0.8088, 0.0574, 0.8438], ["N", 0.6726, 0.3323, 0.3776], ["La", 0.9871, 0.1631, 0.755], ["La", 0.0008, 0.1587, 0.2485], ["O", 0.7027, 0.5579, 0.7444], ["O", 0.3723, 0.6483, 0.8721], ["O", 0.6978, 0.1768, 0.1503], ["Hf", 0.5584, 0.2187, 0.2694], ["O", 0.5548, 0.349, 0.1515], ["O", 0.3679, 0.1662, 0.9142], ["Hf", 0.4203, 0.8212, 0.8363], ["O", 0.453, 0.4584, 0.7346], ["N", 0.0377, 0.9798, 0.3691], ["La", 0.6988, 0.9315, 0.3213], ["N", 0.0143, 0.8202, 0.9688], ["O", 0.8138, 0.5447, 0.5288], ["O", 0.7103, 0.7857, 0.1782], ["O", 0.3366, 0.3958, 0.9297], ["N", 0.3634, 0.4931, 0.402], ["O", 0.8079, 0.8715, 0.4805], ["Hf", 0.678, 0.3176, 0.0321], ["N", 0.1511, 0.2258, 0.4134], ["O", 0.9051, 0.4339, 0.7959], ["O", 0.4428, 0.119, 0.1424], ["O", 0.1602, 0.5182, 0.588], ["O", 0.0388, 0.5452, 0.0123], ["Hf", 0.7781, 0.0796, 0.0098], ["Hf", 0.2152, 0.5995, 0.436], ["Hf", 0.1221, 0.8311, 0.3048], ["La", 0.02, 0.5335, 0.2207], ["N", 0.2697, 0.9508, 0.3452], ["Hf", 0.4959, 0.0577, 0.9835], ["La", 0.4876, 0.369, 0.5425], ["O", 0.1506, 0.2893, 0.6681], ["Hf", 0.7975, 0.4369, 0.6621], ["O", 0.5763, 0.428, 0.931], ["Hf", 0.4799, 0.638, 0.3743], ["O", 0.813, 0.6947, 0.0072], ["O", 0.9084, 0.3256, 0.5467], ["Hf", 0.757, 0.2151, 0.4791], ["O", 0.1785, 0.0974, 0.1431], ["O", 0.0207, 0.3285, 0.1278], ["Hf", 0.4653, 0.3091, 0.8479], ["N", 0.0718, 0.0239, 0.6129], ["O", 0.6178, 0.1053, 0.414], ["O", 0.5886, 0.553, 0.4901], ["O", 0.4192, 0.2589, 0.3628], ["O", 0.9012, 0.7559, 0.6883], ["O", 0.1212, 0.7494, 0.4681], ["La", 0.4347, 0.5025, 0.1022], ["O", 0.275, 0.3869, 0.1674], ["O", 0.4907, 0.9881, 0.8074], ["O", 0.3582, 0.7221, 0.4615], ["Hf", 0.3223, 0.98, 0.1842], ["La", 0.2129, 0.4791, 0.7794], ["Hf", 0.0822, 0.3568, 0.5235], ["O", 0.119, 0.6528, 0.8069], ["La", 0.9167, 0.6483, 0.8518], ["O", 0.43, 0.6891, 0.2042], ["O", 0.278, 0.8668, 0.7584], ["La", 0.1866, 0.7103, 0.0092]]}, "run_times": ["r²SCAN and HSE06 on the channel's crystal in our DFT code (4 atoms): 11 s on 16 vCPUs (Intel Xeon).", "melt, quench and vibrations of the glass with PET-MAD, 6 runs (100 atoms): 1,857 to 4,046 s each on 4 vCPUs (AMD EPYC).", "r²SCAN relaxation of the glass in our DFT code, 6 runs (100 atoms): 203 to 809 s each on 16 vCPUs (Intel Xeon).", "levels of the glass in our DFT code, once with HSE06 and twice with dielectric-dependent PBE0, 6 runs (100 atoms): 715 to 841 s each on 16 vCPUs (Intel Xeon).", "melt and quench of the insulator on the channel with PET-MAD, 10 runs (282 atoms): 498 to 2,034 s each on 16 vCPUs (AMD EPYC, Intel Xeon).", "r²SCAN relaxation of the stack in our DFT code, 10 runs (372 atoms): 534 to 1,043 s each on 16 vCPUs (AMD EPYC, Intel Xeon)."]}